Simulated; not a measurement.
{"formula": "Cr2PaNpO8", "space_group": "C2", "property": "refractive index and optical absorption", "method": {"name": "r²SCAN+U by independent particles, moved to HSE06's gap, without excitons, local fields, phonons or spin–orbit coupling", "program": "dft", "known_error": "We have no test on magnets, and in our tests on 54 other crystals with direct gaps over 1.2 eV, it missed the refractive index measured below the gap by 3% on average."}, "notes": ["Spin–orbit coupling, which is left out, splits a partly filled f shell, and may change the gap and this spectrum markedly.", "The onsets share the error of HSE06's gap. We have no test on such magnets, and in our tests on four magnetic dioxides of actinides HSE06 missed the measured gap by 0.3 eV on average.", "Coordinates of k are in the reciprocal axes of the conventional cell.", "The remaining notes are on the crystal's structure and ground state.", "Few compounds of Pa have been made, so a missing competing phase is likelier than usual.", "A partly filled 5f shell has several states in r²SCAN, and a calculation can end in one that is up to 0.1 eV per atom above the lowest, with another gap and another ranking of the magnetic orders. An order of the 5f electrons can distort a crystal far more here than it really does: in our tests it strained a cubic one by 3.5%.", "The ground state's moments on neptunium are the spins alone, without the orbital moments that spin–orbit coupling brings. The real moments on neptunium, and their order, may be quite different, or they may vanish.", "r²SCAN puts the filled 5f levels of neptunium too high and the empty ones too low, so the real gap may be much wider than r²SCAN's, as it was by 1.5 to 2 eV in our tests of three dioxides.", "With spin–orbit coupling a gap in r²SCAN+U is usually too narrow, so it needn't be nearer the real one than the gap without.", "r²SCAN+U can choose the wrong magnetic order, or give one to a crystal that really has none."], "caution": "The crystal's structure or ground state is in some doubt; see the notes after the results.", "values": {"refractive_index_at_long_wavelengths": 2.28, "electronic_permittivity": 5.18, "refractive_index_at_589_nm": 2.36, "refractive_index_at_589_nm_by_polarisation": {"along b": 2.25, "at 22° from c": 2.28, "at 16° from a": 2.54}, "birefringence_at_long_wavelengths": 0.255, "birefringence_at_589_nm": 0.293, "abbe_number": 19, "onset_of_direct_absorption_at_1_per_μm_eV": 3.15, "onset_above_band_gap_eV": 0.23, "onset_of_direct_absorption_at_10_per_μm_eV": 3.77, "direct_absorption_at_589_nm_per_μm": 0, "efficiency_of_an_ideal_solar_cell_0.5_μm_thick_by_direct_absorption_percent": 2.9}, "structure": {"cell": {"a": 6.567, "b": 10.92, "c": 4.992, "beta": 127.73}, "sites": [["Cr", "2a", 0, 0, 0], ["Cr", "2b", 0, 0.8526, 0.5], ["Pa", "2a", 0, 0.5456, 0], ["Np", "2b", 0, 0.2705, 0.5], ["O", "4c", 0.166, 0.1276, 0.9116], ["O", "4c", 0.1669, 0.7277, 0.4086], ["O", "4c", 0.2398, 0.966, 0.4899], ["O", "4c", 0.2477, 0.8889, 0.9926]], "relaxed_in": "r²SCAN+U (U = 1 eV on Cr)", "starting_structure": "a calculated one from the Alexandria database"}, "ground_state": {"method": "r²SCAN+U", "program": "dft", "energy_above_hull_meV_per_atom": 60, "magnetic_order": "ferrimagnetic", "kind_of_order_is_decided_in_this_method": false}, "notes_on_the_results": {"notes": ["Every transition is moved up by 1.72 eV, which makes the least direct gap 2.97 eV, as in HSE06. The band gap in HSE06 is 2.92 eV, and without phonons nothing is absorbed between the two.", "The transition across r²SCAN+U's least direct gap, at the zone-boundary point k = (1, 0, −0.5), is forbidden or nearly so: its Kane energy 2|p|²/m is under 0.01 eV. No transition at that point up to 3.0 eV higher has a mean Kane energy of 1 eV.", "Some polarisation reaches 1 per μm at 3.12 eV, and at 3.26 eV all of them do, a spread of 0.13 eV. The first polarisation lies at 5° from a and the last nearly perpendicular to the ab plane, 88° apart.", "Up to 10 eV, the mean ε₂, smoothed by 0.1 eV, has a peak of 5.7 at 7.0 eV.", "Sunlight (AM1.5G) offers 2.3 mA/cm² above the band gap of 2.92 eV, of which a film 500 nm thick on a mirror, with no reflection at its front, absorbs 1.2 by direct transitions. With only the radiative loss of a perfect absorber with that gap, a film's efficiency would be 2.9%. That is as uncertain as the absorption near the edge.", "The shift exceeds the gap that it corrects, so the strength of the absorption near the edge is uncertain. Where that absorption is strong, the index is uncertain too, even at long wavelengths. In a magnet one shift for all transitions is crude, and those within an ion's own shell, which colour many such crystals, are missing. With Pa and Np, spin–orbit coupling could lower the edge by anything from almost nothing to about 1.2 eV, and no value from this spectrum is corrected for that. If p, d or f levels of Pa and Np form a band edge, spin–orbit coupling mixes them, which can brighten a weak or forbidden transition, though not one that parity forbids, and can shrink the spread between polarisations. r²SCAN+U misplaces the f levels of Pa and Np, so the transitions from or to them are unreliable.", "The remaining notes are on the crystal's structure and ground state.", "The crystal's relaxation moved far from the starting structure.", "The crystal's relaxation began in space group I-4 with 12 atoms in the primitive cell, and didn't keep that symmetry.", "The magnetic order is undecided, since the lowest states are too close to rank with confidence.", "The gap depends on the order: in r²SCAN+U and on the same k-points, another state, with opposed spins and no net moment, has a gap that is 0.09 eV wider.", "Against the structure on which the magnetic orders were first compared, the lowest one's relaxation strains the crystal by up to 6.0% and shifts atoms by up to 0.51 Å."]}, "run_times": {"this_property": ["HSE06 single point with band energies, 2 runs (12 atoms, 48 k-points, bands at 7 k-points, spin-polarised): 5.4 to 6.4 min each on 16 vCPUs (Intel Xeon).", "PBEsol+U single point, 2 runs (12 atoms, 3×3×3 k-mesh, spin-polarised): 33 to 78 s each on 4 vCPUs (Intel Xeon).", "PBEsol+U search for the lowest filling of the orbitals (12 atoms, 3×3×3 k-mesh, spin-polarised, light settings): 1.9 min on 4 vCPUs (Intel Xeon).", "r²SCAN+U single point with independent-particle optics, 2 runs (12 atoms, 288 k-points, spin-polarised): 2.8 min (1 k-point for the optics, 50 empty bands) and 14 min (67 empty bands, k·p interpolation between the k-points) on 16 vCPUs (Intel Xeon).", "Together these used 7.9 vCPU-hours."]}}